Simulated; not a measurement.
{"material": "amorphous B₀.₈Y₀.₂O₁.₅ on 4H-SiC", "family": "amorphous insulators on GaN and silicon carbide", "design": {"channel": "4H-SiC", "host": "B", "guest": "Y", "share": 0.2, "nitrogen": 0}, "what": "one cell of amorphous B₀.₈Y₀.₂O₁.₅", "formula": "Y10B40O75", "method": "Quenched from the melt with the learned potential PET-MAD, which also gave the vibrations, and relaxed with its cell in r²SCAN (our DFT code). The gap with vibrations is from one snapshot, so its difference from the gap at rest is noisy. A gap is at Γ. It passes over one filled level for every 20 anions, and up to as many empty ones that are spread over fewer than ten atoms. The optical permittivity is from r²SCAN in VASP.", "check_against_measurements": {"summary": "Barriers for holes were compared with 18 photoemission values from three groups, mostly of simple oxides on GaN. A change of insulator within one group's values was 0.63 eV off, against 1.03 eV for predicting no change, but among the metal oxides alone it was hardly better than predicting no change. Barriers for electrons failed the same check (1.6 eV off, no better than no change), and oxynitrides, the interface's own dipole and the other properties are unchecked.", "properties": {"barrier for holes": {"bar": "missed, with an error in a change of 0.63 eV, where 0.5 was allowed and predicting no change gives 1.03", "least_change_taken_as_resolved": "0.65 eV"}}, "failed": {"barrier for electrons": "an error in a change of 1.63 eV, against a bar of 0.50 and 1.60 for predicting no change"}}, "known_limit": "Against 12 measured cases on GaN and SiC, ten of this method's conduction edges were within about 0.8 eV, as often high as low. MgO's was about 3 eV too low, and that of an oxide of Al and Ti 1.5 eV too high. So a change in the barrier for electrons between insulators was no better than predicting none.", "caveats": ["By our own rule, a cell is partly crystallised if its cations' strongest Bragg peak is over half a perfect crystal's. Glassy ones have 0.15 to 0.4 of it, and some lie between.", "The hybrid's gaps of these glasses can miss those of real films by about 2 eV either way. Silica's is 9.9 eV against a measured 8.9 (Afanas'ev and Stesmans, 2000), and MgO's barriers on GaN are 2.3 eV for holes and 0.1 for electrons, against a measured 1.2 and 2.8 (Supardan and colleagues, 2019)."], "quench_ps": 14.4, "partly_crystallised": false, "density_g_cm3": 2.548, "optical_permittivity_zz": 2.463, "gap_ev": {"r2scan": 5.577, "hse06": 6.687, "dielectric_dependent_pbe0": 8.983, "dielectric_dependent_pbe0_with_vibrations": 8.352}, "cations": {"B": {"anions_around": 3.025, "median_bond_angstrom": 1.372}, "Y": {"anions_around": 6.9, "median_bond_angstrom": 2.33}}, "largest_force_left_ev_angstrom": 0.056, "structure_from_learned_potential": {"lattice_angstrom": [[11.935, 0.0, 0.0], [0.0, 11.935, 0.0], [0.0, 0.0, 11.935]], "sites_fractional": [["Y", 0.964, 0.1154, 0.9364], ["O", 0.5388, 0.7266, 0.8754], ["O", 0.8294, 0.7419, 0.5802], ["O", 0.8194, 0.0629, 0.0444], ["O", 0.968, 0.6668, 0.4518], ["O", 0.8394, 0.8014, 0.3865], ["O", 0.6014, 0.8197, 0.7121], ["B", 0.9523, 0.562, 0.4087], ["O", 0.476, 0.919, 0.3233], ["O", 0.6927, 0.9209, 0.9692], ["O", 0.832, 0.263, 0.8409], ["O", 0.1286, 0.2434, 0.9473], ["O", 0.0382, 0.159, 0.5604], ["O", 0.3417, 0.7855, 0.4937], ["B", 0.4426, 0.1015, 0.9797], ["O", 0.9781, 0.9839, 0.6343], ["B", 0.271, 0.3072, 0.5384], ["B", 0.425, 0.0844, 0.7765], ["Y", 0.3192, 0.9754, 0.4262], ["Y", 0.7597, 0.0667, 0.2304], ["O", 0.7284, 0.6442, 0.2588], ["B", 0.145, 0.9498, 0.0801], ["B", 0.5439, 0.2252, 0.1226], ["B", 0.4281, 0.2161, 0.6197], ["B", 0.207, 0.2852, 0.8677], ["Y", 0.6395, 0.8063, 0.3189], ["B", 0.6076, 0.4549, 0.3807], ["O", 0.6631, 0.4127, 0.2882], ["O", 0.3832, 0.6099, 0.1702], ["B", 0.0055, 0.3777, 0.364], ["B", 0.455, 0.3918, 0.5207], ["B", 0.8751, 0.3685, 0.8666], ["O", 0.3771, 0.024, 0.0303], ["O", 0.6613, 0.5487, 0.4257], ["Y", 0.8294, 0.8568, 0.7188], ["Y", 0.653, 0.1192, 0.5364], ["B", 0.8574, 0.2415, 0.3646], ["O", 0.4451, 0.4812, 0.796], ["O", 0.0147, 0.2386, 0.0975], ["O", 0.076, 0.1316, 0.2531], ["B", 0.0365, 0.0215, 0.2376], ["O", 0.3084, 0.4888, 0.0355], ["B", 0.4975, 0.7951, 0.9577], ["O", 0.4968, 0.6812, 0.3154], ["Y", 0.4713, 0.656, 0.497], ["O", 0.3242, 0.0342, 0.7776], ["B", 0.6347, 0.3897, 0.1809], ["O", 0.718, 0.419, 0.1058], ["O", 0.3947, 0.8418, 0.9439], ["O", 0.0826, 0.0127, 0.0137], ["B", 0.8688, 0.7408, 0.4783], ["B", 0.9891, 0.0975, 0.6414], ["O", 0.1407, 0.982, 0.7522], ["B", 0.7831, 0.9922, 0.9609], ["B", 0.2727, 0.7507, 0.4097], ["O", 0.4866, 0.0668, 0.4563], ["O", 0.004, 0.6721, 0.1905], ["O", 0.5112, 0.4147, 0.4156], ["O", 0.1591, 0.3058, 0.5121], ["B", 0.0003, 0.2395, 0.2174], ["O", 0.012, 0.3421, 0.6411], ["O", 0.8199, 0.4305, 0.9453], ["B", 0.6265, 0.8544, 0.6008], ["B", 0.5481, 0.7308, 0.7617], ["O", 0.1872, 0.8183, 0.3771], ["O", 0.7835, 0.7067, 0.8181], ["O", 0.0343, 0.4838, 0.4004], ["O", 0.315, 0.2753, 0.8791], ["B", 0.0777, 0.595, 0.1348], ["B", 0.0476, 0.359, 0.7486], ["O", 0.8425, 0.9913, 0.8631], ["O", 0.8882, 0.2174, 0.2521], ["O", 0.6199, 0.3877, 0.9316], ["O", 0.7684, 0.1859, 0.6625], ["O", 0.6185, 0.1608, 0.171], ["B", 0.2897, 0.5673, 0.1116], ["O", 0.7698, 0.185, 0.4028], ["O", 0.475, 0.4914, 0.594], ["B", 0.1991, 0.1526, 0.2324], ["O", 0.1892, 0.6179, 0.1403], ["B", 0.6506, 0.8763, 0.0667], ["O", 0.3049, 0.6519, 0.3526], ["O", 0.0074, 0.8296, 0.7517], ["B", 0.0697, 0.2698, 0.5715], ["O", 0.2362, 0.8881, 0.0498], ["O", 0.4692, 0.1983, 0.0384], ["O", 0.5015, 0.2879, 0.5697], ["Y", 0.015, 0.8047, 0.3087], ["O", 0.975, 0.404, 0.826], ["B", 0.3945, 0.6507, 0.2745], ["O", 0.2696, 0.1089, 0.3019], ["O", 0.1551, 0.3307, 0.7739], ["B", 0.7107, 0.4072, 0.9856], ["O", 0.2126, 0.2127, 0.1331], ["O", 0.8516, 0.5317, 0.3582], ["B", 0.843, 0.202, 0.7396], ["O", 0.592, 0.7955, 0.5099], ["O", 0.6906, 0.949, 0.6019], ["O", 0.3372, 0.3867, 0.4963], ["O", 0.6522, 0.9984, 0.3709], ["O", 0.1131, 0.9428, 0.1951], ["O", 0.9518, 0.151, 0.7397], ["O", 0.5078, 0.6471, 0.6933], ["O", 0.9213, 0.32, 0.42], ["B", 0.7452, 0.5798, 0.3475], ["B", 0.0491, 0.923, 0.7142], ["O", 0.9384, 0.9841, 0.272], ["B", 0.4742, 0.5302, 0.7045], ["B", 0.1257, 0.236, 0.062], ["O", 0.0505, 0.3338, 0.2699], ["B", 0.2425, 0.0042, 0.6991], ["O", 0.5369, 0.3421, 0.145], ["O", 0.2579, 0.9955, 0.5903], ["O", 0.6974, 0.8959, 0.1676], ["Y", 0.4333, 0.3905, 0.9517], ["O", 0.0248, 0.5085, 0.0862], ["O", 0.3147, 0.2244, 0.6072], ["Y", 0.8604, 0.5541, 0.1382], ["B", 0.7794, 0.6862, 0.9203], ["B", 0.5359, 0.998, 0.3784], ["O", 0.5555, 0.8116, 0.0563], ["O", 0.7775, 0.6663, 0.0236], ["B", 0.3365, 0.9189, 0.0061], ["O", 0.485, 0.0937, 0.8737], ["O", 0.4762, 0.1319, 0.6827]]}, "structure_after_r2scan": {"lattice_angstrom": [[11.602, 0.628, -0.005], [0.628, 11.737, -0.305], [-0.005, -0.305, 12.111]], "sites_fractional": [["Y", 0.9541, 0.0865, 0.9188], ["O", 0.5841, 0.7044, 0.8723], ["O", 0.8795, 0.7853, 0.5919], ["O", 0.8268, 0.0421, 0.0547], ["O", 0.001, 0.6755, 0.453], ["O", 0.8533, 0.8081, 0.3937], ["O", 0.6318, 0.7947, 0.712], ["B", 0.9591, 0.5714, 0.442], ["O", 0.484, 0.9097, 0.3259], ["O", 0.6748, 0.9275, 0.9895], ["O", 0.8305, 0.2623, 0.8365], ["O", 0.1006, 0.2445, 0.9336], ["O", 0.022, 0.1666, 0.5412], ["O", 0.35, 0.8016, 0.4946], ["B", 0.4417, 0.1061, 0.9671], ["O", 0.0275, 0.9823, 0.6131], ["B", 0.2508, 0.3228, 0.5351], ["B", 0.4377, 0.0908, 0.7618], ["Y", 0.3137, 0.9913, 0.4119], ["Y", 0.7555, 0.0506, 0.2365], ["O", 0.773, 0.5909, 0.3057], ["B", 0.1604, 0.9455, 0.0691], ["B", 0.5316, 0.2185, 0.1263], ["B", 0.4207, 0.2373, 0.6173], ["B", 0.1819, 0.29, 0.8637], ["Y", 0.6606, 0.7879, 0.3275], ["B", 0.5988, 0.4482, 0.3906], ["O", 0.6535, 0.3912, 0.302], ["O", 0.3955, 0.6164, 0.1718], ["B", 0.9728, 0.3814, 0.3473], ["B", 0.4281, 0.406, 0.5143], ["B", 0.8616, 0.3679, 0.8716], ["O", 0.3808, 0.0247, 0.0053], ["O", 0.6611, 0.5223, 0.4532], ["Y", 0.8197, 0.8751, 0.7402], ["Y", 0.6458, 0.1203, 0.5358], ["B", 0.8358, 0.2417, 0.3566], ["O", 0.454, 0.48, 0.7939], ["O", 0.9805, 0.231, 0.0789], ["O", 0.0585, 0.1332, 0.233], ["B", 0.0349, 0.0166, 0.2271], ["O", 0.3196, 0.506, 0.029], ["B", 0.5279, 0.7747, 0.9537], ["O", 0.5205, 0.6661, 0.3175], ["Y", 0.4796, 0.6517, 0.4994], ["O", 0.3602, 0.0146, 0.7495], ["B", 0.6239, 0.3803, 0.1935], ["O", 0.7054, 0.415, 0.1231], ["O", 0.4249, 0.8325, 0.9295], ["O", 0.101, 0.0152, 0.003], ["B", 0.9009, 0.7628, 0.4867], ["B", 0.9989, 0.0966, 0.622], ["O", 0.1872, 0.9379, 0.7338], ["B", 0.76, 0.9989, 0.9735], ["B", 0.2846, 0.7643, 0.4105], ["O", 0.4788, 0.0753, 0.4481], ["O", 0.9922, 0.6601, 0.187], ["O", 0.4878, 0.4429, 0.4179], ["O", 0.1378, 0.3128, 0.5076], ["B", 0.9658, 0.2351, 0.1968], ["O", 0.9842, 0.3504, 0.6376], ["O", 0.815, 0.4152, 0.9697], ["B", 0.6347, 0.8433, 0.6045], ["B", 0.576, 0.7119, 0.7605], ["O", 0.1956, 0.8344, 0.3706], ["O", 0.8417, 0.7317, 0.8506], ["O", 0.0148, 0.4823, 0.3798], ["O", 0.2936, 0.2794, 0.8799], ["B", 0.0836, 0.5902, 0.1312], ["B", 0.0194, 0.3715, 0.7434], ["O", 0.7858, 0.02, 0.8669], ["O", 0.8578, 0.2135, 0.2421], ["O", 0.6194, 0.3643, 0.9469], ["O", 0.7607, 0.1891, 0.6585], ["O", 0.6019, 0.1409, 0.1743], ["B", 0.3, 0.58, 0.1141], ["O", 0.7605, 0.1821, 0.4036], ["O", 0.4293, 0.505, 0.5977], ["B", 0.1816, 0.1566, 0.2115], ["O", 0.1908, 0.6279, 0.1508], ["B", 0.6556, 0.8616, 0.0777], ["O", 0.3239, 0.6565, 0.3585], ["O", 0.9949, 0.9242, 0.7945], ["B", 0.0478, 0.2773, 0.5625], ["O", 0.263, 0.8815, 0.0445], ["O", 0.4605, 0.1995, 0.0368], ["O", 0.4896, 0.3006, 0.5585], ["Y", 0.0289, 0.7956, 0.2995], ["O", 0.9394, 0.4232, 0.8192], ["B", 0.4138, 0.6482, 0.2776], ["O", 0.2582, 0.1122, 0.2792], ["O", 0.1302, 0.3392, 0.7717], ["B", 0.7041, 0.3938, 0.0061], ["O", 0.1865, 0.2186, 0.1179], ["O", 0.8513, 0.5602, 0.4851], ["B", 0.8405, 0.2035, 0.7315], ["O", 0.6097, 0.7809, 0.5127], ["O", 0.6737, 0.9481, 0.6145], ["O", 0.3114, 0.3941, 0.4825], ["O", 0.6578, 0.986, 0.3786], ["O", 0.1137, 0.9336, 0.1763], ["O", 0.9539, 0.1443, 0.7243], ["O", 0.5177, 0.6399, 0.6936], ["O", 0.8971, 0.3261, 0.4071], ["B", 0.7642, 0.5561, 0.4094], ["B", 0.0716, 0.9412, 0.7155], ["O", 0.9453, 0.9809, 0.2775], ["B", 0.4652, 0.5326, 0.7045], ["B", 0.0958, 0.2349, 0.0456], ["O", 0.999, 0.343, 0.2412], ["B", 0.2686, 0.994, 0.6783], ["O", 0.5272, 0.3368, 0.1544], ["O", 0.259, 0.0274, 0.5764], ["O", 0.7093, 0.8714, 0.176], ["Y", 0.4285, 0.3823, 0.938], ["O", 0.0515, 0.4979, 0.0754], ["O", 0.3034, 0.2542, 0.6148], ["Y", 0.8778, 0.521, 0.1413], ["B", 0.82, 0.6883, 0.9393], ["B", 0.5377, 0.993, 0.3795], ["O", 0.5756, 0.7849, 0.0577], ["O", 0.7998, 0.6493, 0.0309], ["B", 0.3558, 0.9141, 0.9907], ["O", 0.4863, 0.1114, 0.8629], ["O", 0.4796, 0.1527, 0.677]]}, "run_times": ["r²SCAN and HSE06 on the channel's crystal in our DFT code (8 atoms): 8 s on 16 vCPUs (Intel Xeon).", "melt, quench and vibrations of the glass with PET-MAD, 6 runs (125 atoms): 1,165 to 4,901 s each on 4 vCPUs (AMD EPYC, Intel Xeon).", "r²SCAN relaxation of the glass in our DFT code, 6 runs (125 atoms): 415 to 744 s each on 16 vCPUs (AMD EPYC, Intel Xeon).", "levels of the glass in our DFT code, once with HSE06 and twice with dielectric-dependent PBE0, 6 runs (125 atoms): 225 to 675 s each on 16 vCPUs (AMD EPYC, Intel Xeon).", "melt and quench of the insulator on the channel with PET-MAD, 10 runs (295 atoms): 1,354 to 3,001 s each on 16 vCPUs (AMD EPYC, Intel Xeon).", "r²SCAN relaxation of the stack in our DFT code, 10 runs (391 atoms): 212 to 540 s each on 16 vCPUs (Intel Xeon)."]}